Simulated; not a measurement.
{"formula": "AsP5", "space_group": "Cm", "property": "point defect", "of": {"defect": "Si on P's site", "site": ["P", "2a", 0.6025, 0, 0.701]}, "method": {"name": "r²SCAN+rVV10 supercell at one k-point, searched from several starting structures in PBEsol, corrected for its size, and set against HSE06's band edges", "program": "VASP 6.6.1, with our DFT code for the band edges and the permittivity, and pydefect 0.10.1 for the correction", "known_error": "Twenty-four acceptors' levels were 0.26 eV from measured ones on average, and mostly too deep; formation energies were 0.5 eV off for Schottky and Frenkel pairs, nearly all in halides, and a like calculation of neutral oxygen vacancies was 0.8 eV off."}, "notes": ["Only the nearest neighbours are listed, so longer bonds may be left out."], "caution": "Some of these results are doubtful; see the notes after them.", "structure": {"cell": {"a": 10.765, "b": 3.351, "c": 8.118, "beta": 121.87}, "sites": [["As", "2a", 0, 0, 0], ["P", "2a", 0.0369, 0, 0.4886], ["P", "2a", 0.2589, 0, 0.1387], ["P", "2a", 0.4263, 0, 0.7675], ["P", "2a", 0.6025, 0, 0.701], ["P", "2a", 0.7919, 0, 0.3449]], "relaxed_in": "r²SCAN+rVV10", "starting_structure": "a calculated one from the Alexandria database"}, "values": {"host_band_gap_eV": 0.77, "stable_charges": [0, -1], "transition_levels": [{"charges": "0/-1", "above_valence_band_eV": 0.05, "below_conduction_band_eV": 0.72, "kind": "shallow acceptor"}], "formation_energy_with_fermi_level_at_valence_band_top_eV": {"0": 1.17, "-1": 1.23}, "formation_energy_with_fermi_level_in_mid_gap_eV": 0.84, "growth_for_these_energies": {"favours_the_defect": "most", "chemical_potentials_from_elements_at_0_K_eV": {"Si": -0.52, "P": 0.0}, "in_equilibrium_with": ["the phases into which the crystal would decompose, in its place", "elemental P", "solid SiP₂ from the Materials Project"]}}, "ground_state": {"method": "r²SCAN+rVV10", "program": "our DFT code", "energy_above_hull_meV_per_atom": 30, "magnetic_order": "none"}, "notes_on_the_results": {"notes": ["Charges from +1 to −1 were calculated, in a supercell of 48 atoms whose images lie 10.5 Å apart. There, at one mean-value k-point, away from Γ, VASP relaxed nine defect structures with PBEsol, and then, with r²SCAN+rVV10, the best at each charge that the defect held. A relaxation stops, often at its first step in the second functional, once it is predicted to gain under 4 meV more in the first or 8 meV in the second, and that gain is counted. One that runs out of steps may have up to 50 meV left. The size correction (after Kumagai and Oba) uses a static permittivity of 8.3 to 12.9 by axis, from our DFT code's perturbation theory with r²SCAN. That functional gives this crystal a direct gap of only 0.41 eV, so the permittivity is a rough one, from a coarse k-mesh that avoids the points of high symmetry. Of three sites it is on the one that is lowest at a charge of −1, by 0.10 and 0.14 eV in PBEsol. Its other charges were started only there, and on another site its levels may differ. Of the five sites that P has, only three were calculated.", "Aligned by the mean electrostatic potential, HSE06's valence-band top lies 0.20 eV below r²SCAN+rVV10's, and its conduction-band bottom 0.16 eV above r²SCAN+rVV10's, whose gap is 0.42 eV with the supercell's settings. Unless it is said below, a deep level stays put while those edges move, so its depth changes by that edge's shift.", "The level (0/−1) is shallow: no deeper state of its hole was found by a search that began in PBEsol, and a hydrogen-like model with a calculated band mass of 0.46 free-electron masses binds it by roughly 0.053 eV.", "At a charge of −1, it has 3 P at 2.31 Å, where P had 3 P at 2.23 Å.", "These energies put the crystal 30 meV per atom above its competing phases of other formulas, so it is taken as level with them, which narrows the chemical potentials' range or fixes them.", "The remaining notes are on the crystal's structure and ground state.", "In r²SCAN+rVV10, a gap as narrow as this crystal's is often half the real one, or less."]}, "run_times": {"this_property": ["Our DFT code, r²SCAN single point, 2 runs (6 atoms): 6 s (81 k-points) and 12 s (300 k-points) on 4 vCPUs (AMD EPYC).", "Our DFT code, r²SCAN single point with band energies (6 atoms, 200 k-points, bands at 285 k-points): 12 s on 16 vCPUs (AMD EPYC).", "Our DFT code, r²SCAN single point with band energies (6 atoms, 200 k-points, bands at 16 k-points): 11 s on 4 vCPUs (AMD EPYC).", "Our DFT code, HSE06 single point with band energies (6 atoms, 135 k-points, bands at 5 k-points): 1.9 min on 16 vCPUs (Intel Xeon).", "Our DFT code, r²SCAN single point with band energies (6 atoms, 144 k-points, bands at 4 k-points): 5 s on 4 vCPUs (AMD EPYC).", "Our DFT code, r²SCAN DFPT permittivity and Born charges with their ground state (6 atoms, 81 k-points): 38 s on 16 vCPUs (AMD EPYC).", "Our DFT code, r²SCAN DFPT Γ-point phonons with their ground state (6 atoms, 81 k-points): 2.4 min on 16 vCPUs (AMD EPYC).", "pydefect, finite-size charge corrections, 8 runs: 2 to 3 s each on 4 vCPUs (AMD EPYC), summing to 18 s.", "Its runs, timed or not, include those on the perfect crystal, and any on an element, but not those behind its hull of competing phases."]}}